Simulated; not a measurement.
{"material": "A free film of rutile (P4₂/mnm) TiO2 with (110) faces, 6 layers of cations thick, in a 2×1 cell, at its crystal's own lattice, bare, doped with 1 × (2 Y for Ti and 1 O vacancy) in the cell", "series": ["A free film of a compound in the phase rutile (P4₂/mnm) with (110) faces, 6 layers of cations thick, in a 2×1 cell, at its crystal's own lattice, bare, doped with 1 × (2 Y for the host's cation and 1 O vacancy) in the cell. What changes is the compound.", "A free film of rutile (P4₂/mnm) TiO2 with (110) faces, 6 layers of cations thick, in a 2×1 cell, at its crystal's own lattice, bare, doped with 1 × (a dopant's neutral group) in the cell. What changes is the dopant.", "A free film of TiO2, 6 layers of cations thick, with 4 in each, at its crystal's own lattice, doped with 1 × (2 Y for Ti and 1 O vacancy) in the cell. What changes is the phase and its face."], "method": "Plane-wave PAW DFT in VASP 6.6.1, with static nuclei and a 600 eV cutoff, on a neutral periodic film of Ti22Y2O47 with 14 Å of vacuum and a dipole correction. It was cut from the crystal's r²SCAN+rVV10 structure (indexed on a cell of 4.584, 4.584 and 2.951 Å at 90.0°, 90.0° and 90.0°), with a face of 5.901 × 6.483 Å at 90.0°. Energies are on a 2×1 k-mesh that is shifted off Γ. Levels are on a 2×2 one with Γ, which can miss a band's edge, and so are HSE06's energies, as differences from r²SCAN+rVV10's. One-shot HSE06 is HSE06's energy and levels on r²SCAN+rVV10's orbitals, without self-consistency. There is no vibrational energy, substrate or electrode. The cell has 24 cation sites, 4 in each layer, so the dopants aren't dilute. At each depth the learned potential PET-MAD, with an electrostatic term of ours, searched their sites and surroundings, from the undoped film's r²SCAN+rVV10 structure. The dopants stay in the named layers of cations, or for an anion beside them, and anything that only balances their charge may lie about a layer further. The middle is only 2 layers under a face's, so it isn't the bulk. It is both central layers, which dopants may share, so the sign of the vacuum's step there can depend on which the search took. r²SCAN+rVV10 relaxed the lowest few, with every atom free and steps from PET-MAD, and the other functionals' values are single points on the lowest that keeps the phase, or failing that the lowest. For the solution energy the undoped film takes up 2 cations of bixbyite Y2O3 and gives off 2 cations of rutile TiO2. By our own mark, a doped film keeps its phase if the bonds of the half of its cations that lie furthest from the dopants are, as vectors, within 0.16 Å of the undoped film's on average.", "known_errors": ["r²SCAN+rVV10's segregation energies, against 4 estimated from annealed surfaces (Y in ZrO2 and Al2O3, Ca in MgO and Mg in Al2O3): 143% off on average (our mark is 50%), and 3 are too large in size; 4 of 4 have the right sign. This missed our marks. Their trends across dopants, and the solution energies, are unchecked.", "The crystals' ionisation energies in HSE06, one-shot or self-consistent, against 9 from photoemission on oxides and GaN: 7% off on average (our mark is 10%), and 3 are too large in size; the changes between them are 71% off (mark 50%), and 24 of 27 go the right way. This missed our marks.", "A search with twice the effort, from another seed, found a lower form, by over 0.05 eV a cell, in 3 of 35 of the dopants' depths that keep their phase. The largest gain was 1.05 eV a cell, or 70% of their mean solution energy.", "In PBEsol, Quantum ESPRESSO's energies for each area differ from VASP's by 1.1% on average, in 82 of our bare films.", "On average over the 83 of our bare TiO2 films that had both, one-shot HSE06 differs from self-consistent HSE06 by 1.2% in the energy for each area, -0.04 eV (-0.4%) in the ionisation energy and +0.40 eV (+10.1%) in the gap.", "All these functionals put the anatase, brookite and α-PbO₂-type crystals under rutile, but calorimetry has the first two 27 and 7 meV per cation over it (Ranade et al., 2002), so comparisons of TiO2's phases are biased against rutile.", "A dopant's own empty level may be further off. One-shot gaps are wider than self-consistent ones by 10% in TiO2, 32% in CeO2, and within 5% of them in our other compounds that had both.", "A doped film often has several nearly tied forms, and which is lowest can change the vacuum's step by 1 eV, or as much as its whole size."], "doubts": ["Some of these results are doubtful; see the notes after them."], "thickness_at_the_crystal's_density_nm": 1.94, "segregation_energy_eV_per_Y": {"about": "The film's energy with the dopants there, over that with them in its middle.", "in the top layer": {"r²SCAN+rVV10": -0.524, "r²SCAN": -0.428, "PBEsol": -0.338, "LDA": -0.49, "one-shot HSE06": -0.396, "methods_agree_on_the_sign": "yes"}, "in the second layer": {"r²SCAN+rVV10": -0.234, "r²SCAN": -0.247, "PBEsol": -0.229, "LDA": -0.208, "one-shot HSE06": -0.277, "methods_agree_on_the_sign": "yes"}}, "about_the_edges": "Against the vacuum beside each face. The film's own edges are its last filled and first empty levels, wherever in the film they lie.", "the_undoped_film's_own_edges_eV": {"r²SCAN+rVV10": {"top": {"ionisation_energy": 7.62, "electron_affinity": 5.25}, "bottom": {"ionisation_energy": 7.62, "electron_affinity": 5.26}, "gap": 2.36}, "one-shot HSE06": {"top": {"ionisation_energy": 8.31, "electron_affinity": 4.34}, "bottom": {"ionisation_energy": 8.31, "electron_affinity": 4.35}, "gap": 3.97}}, "about_the_sites": "Coordinations are Hoppe's effective ones, with their weighted bond lengths, and charges are Bader's. A vacancy's place is the undoped film's O site that is left over when the others are paired with the doped film's anions. Those often move so that two or more sites share the vacancy, and another of them, a few Å away, could then as well have been given.", "with_the_dopants": {"in the top layer": {"search": "PET-MAD relaxed 801 starts, of which 0 left the phase, and r²SCAN+rVV10 relaxed 3. Of PET-MAD's starts, 5 came from the forms that like dopants or hosts take. The others ended +0.01 and +0.18 eV from this one.", "r²SCAN+rVV10_change_in_the_bonds_far_from_them_A": 0.03, "that_change_in_each_layer_from_the_top_A": [1.11, 0.28, 0.1, 0.05, 0.03, 0.01], "solution_energy_eV_per_Y": {"r²SCAN+rVV10": 0.375, "r²SCAN": 0.38, "PBEsol": 0.346, "LDA": 0.306, "one-shot HSE06": 0.33, "methods_agree_on_the_sign": "yes"}, "change_from_the_undoped_film_in_the_top's_vacuum_over_the_bottom's_eV": {"r²SCAN+rVV10": -0.58, "r²SCAN": -0.59, "PBEsol": -0.57, "LDA": -0.57}, "the_film's_own_edges_eV": {"r²SCAN+rVV10": {"top": {"ionisation_energy": 7.0, "electron_affinity": 4.73}, "bottom": {"ionisation_energy": 7.58, "electron_affinity": 5.32}, "gap": 2.27}, "one-shot HSE06": {"top": {"ionisation_energy": 7.69, "electron_affinity": 3.81}, "bottom": {"ionisation_energy": 8.27, "electron_affinity": 4.4}, "gap": 3.87}}, "r²SCAN+rVV10_sites": [{"what": "Y", "depth_under_the_top_layer_A": 0.06, "coordination": 6.7, "bond_A": 2.318, "bader_charge_e": 2.25}, {"what": "Y", "depth_under_the_top_layer_A": -0.25, "distances_to_those_before_A": [3.18], "coordination": 5.8, "bond_A": 2.256, "bader_charge_e": 2.23}, {"what": "O vacancy", "depth_under_the_top_layer_A": 0.13, "distances_to_those_before_A": [1.45, 3.35]}]}, "in the second layer": {"search": "PET-MAD relaxed 998 starts, of which 0 left the phase, and r²SCAN+rVV10 relaxed 1. Of PET-MAD's starts, 5 came from the forms that like dopants or hosts take.", "r²SCAN+rVV10_change_in_the_bonds_far_from_them_A": 0.03, "that_change_in_each_layer_from_the_top_A": [0.19, 1.07, 0.22, 0.07, 0.01, 0.01], "solution_energy_eV_per_Y": {"r²SCAN+rVV10": 0.665, "r²SCAN": 0.562, "PBEsol": 0.454, "LDA": 0.588, "one-shot HSE06": 0.448, "methods_agree_on_the_sign": "yes"}, "change_from_the_undoped_film_in_the_top's_vacuum_over_the_bottom's_eV": {"r²SCAN+rVV10": 0.24, "r²SCAN": 0.25, "PBEsol": 0.28, "LDA": 0.28}, "the_film's_own_edges_eV": {"r²SCAN+rVV10": {"top": {"ionisation_energy": 7.93, "electron_affinity": 5.52}, "bottom": {"ionisation_energy": 7.69, "electron_affinity": 5.28}, "gap": 2.41}, "one-shot HSE06": {"top": {"ionisation_energy": 8.62, "electron_affinity": 4.6}, "bottom": {"ionisation_energy": 8.38, "electron_affinity": 4.36}, "gap": 4.02}}, "r²SCAN+rVV10_sites": [{"what": "Y", "depth_under_the_top_layer_A": 2.42, "coordination": 6.7, "bond_A": 2.304, "bader_charge_e": 2.22}, {"what": "Y", "depth_under_the_top_layer_A": 4.77, "distances_to_those_before_A": [4.04], "coordination": 6.7, "bond_A": 2.299, "bader_charge_e": 2.26}, {"what": "O vacancy", "depth_under_the_top_layer_A": 3.81, "distances_to_those_before_A": [3.21, 1.04]}]}, "in the middle": {"search": "PET-MAD relaxed 896 starts, of which 0 left the phase, and r²SCAN+rVV10 relaxed 2. Of PET-MAD's starts, 7 came from the forms that like dopants or hosts take. The others ended +0.27 eV from this one.", "r²SCAN+rVV10_change_in_the_bonds_far_from_them_A": 0.02, "that_change_in_each_layer_from_the_top_A": [0.03, 0.17, 1.06, 0.17, 0.03, 0.01], "solution_energy_eV_per_Y": {"r²SCAN+rVV10": 0.898, "r²SCAN": 0.809, "PBEsol": 0.684, "LDA": 0.796, "one-shot HSE06": 0.726, "methods_agree_on_the_sign": "yes"}, "change_from_the_undoped_film_in_the_top's_vacuum_over_the_bottom's_eV": {"r²SCAN+rVV10": -0.65, "r²SCAN": -0.66, "PBEsol": -0.67, "LDA": -0.67}, "the_film's_own_edges_eV": {"r²SCAN+rVV10": {"top": {"ionisation_energy": 7.15, "electron_affinity": 5.17}, "bottom": {"ionisation_energy": 7.81, "electron_affinity": 5.83}, "gap": 1.98}, "one-shot HSE06": {"top": {"ionisation_energy": 7.85, "electron_affinity": 4.26}, "bottom": {"ionisation_energy": 8.5, "electron_affinity": 4.91}, "gap": 3.59}}, "r²SCAN+rVV10_sites": [{"what": "Y", "depth_under_the_top_layer_A": 8.0, "coordination": 6.8, "bond_A": 2.306, "bader_charge_e": 2.22}, {"what": "Y", "depth_under_the_top_layer_A": 5.85, "distances_to_those_before_A": [4.02], "coordination": 6.5, "bond_A": 2.3, "bader_charge_e": 2.25}, {"what": "O vacancy", "depth_under_the_top_layer_A": 6.97, "distances_to_those_before_A": [2.88, 1.48]}]}}, "r²SCAN+rVV10_structure_with_the_dopants_in_the_top_layer": {"cell_A": [[5.901, 0.0, 0.0], [0.0, 6.483, 0.0], [0.0, 0.0, 33.1]], "fractional_positions": {"O": "0.3201 0.9669 0.7879; 0.7696 0.9116 0.7859; 0.7784 0.4795 0.7665; 0.3043 0.4122 0.7658; 0.1207 0.7326 0.7328; 0.9637 0.1597 0.7311; 0.5174 0.9797 0.7090; 0.5181 0.5046 0.6859; 0.0115 0.4750 0.6814; 0.2620 0.1835 0.6481; 0.7726 0.7989 0.6480; 0.2551 0.7982 0.6472; 0.7607 0.1831 0.6472; 0.5125 0.4902 0.6070; 0.0171 0.4917 0.6054; 0.0140 0.9933 0.5850; 0.5136 0.9891 0.5844; 0.7641 0.2939 0.5466; 0.7642 0.6877 0.5466; 0.2646 0.2936 0.5464; 0.2642 0.6881 0.5463; 0.0137 0.9904 0.5085; 0.5145 0.9912 0.5082; 0.5141 0.4903 0.4869; 0.0141 0.4904 0.4865; 0.2647 0.7965 0.4481; 0.7632 0.7965 0.4480; 0.2644 0.1842 0.4480; 0.7633 0.1842 0.4480; 0.5139 0.4903 0.4097; 0.0139 0.4904 0.4096; 0.5139 0.9897 0.3882; 0.0140 0.9894 0.3881; 0.7640 0.2910 0.3492; 0.2640 0.2910 0.3492; 0.7638 0.6882 0.3491; 0.2639 0.6882 0.3491; 0.0139 0.9896 0.3111; 0.5140 0.9896 0.3111; 0.5138 0.4890 0.2891; 0.0138 0.4891 0.2891; 0.2637 0.8009 0.2469; 0.7640 0.8009 0.2469; 0.7640 0.1771 0.2468; 0.2637 0.1771 0.2468; 0.0138 0.4891 0.2121; 0.5138 0.4891 0.2121", "Ti": "0.0467 0.9465 0.7639; 0.0385 0.4443 0.7383; 0.5128 0.9882 0.6554; 0.7421 0.4923 0.6484; 0.2516 0.4945 0.6418; 0.0124 0.9968 0.6398; 0.7539 0.9908 0.5478; 0.2735 0.9907 0.5475; 0.0129 0.4912 0.5452; 0.5137 0.4902 0.5446; 0.0140 0.9899 0.4526; 0.5141 0.9910 0.4496; 0.2627 0.4905 0.4460; 0.7641 0.4905 0.4459; 0.7654 0.9879 0.3532; 0.2625 0.9879 0.3532; 0.5138 0.4884 0.3444; 0.0138 0.4883 0.3443; 0.5139 0.9890 0.2570; 0.0139 0.9890 0.2569; 0.7637 0.4890 0.2441; 0.2638 0.4890 0.2441", "Y": "0.5841 0.1847 0.7613; 0.5001 0.7031 0.7519"}}, "notes_on_the_results": {"doubts": ["With the host's own atoms put back, the film with the dopants in the top layer relaxes in PET-MAD to 1.91 eV over the undoped film, so its values probably include a lasting rearrangement of the host.", "PET-MAD hasn't shown that the film with the dopants in the second layer returns to its phase with the host's own atoms put back, so its values may include a lasting rearrangement of the host.", "PET-MAD hasn't shown that the film with the dopants in the middle returns to its phase with the host's own atoms put back, so its values may include a lasting rearrangement of the host."]}, "run_times": ["a crystal's r²SCAN+rVV10 relaxation in VASP, with steps from PET-MAD, 2 runs (6 atoms): 218 to 370 s each on 8 vCPUs (AMD EPYC, Intel Xeon).", "a search of the faces with the learned potential PET-MAD, 4 runs (36 to 72 atoms): 146 to 462 s each on 16 vCPUs (AMD EPYC).", "a film's r²SCAN+rVV10 relaxation in VASP, with steps from PET-MAD, 17 runs (36 to 72 atoms): 779 to 4,575 s each on 16 vCPUs (AMD EPYC, Intel Xeon).", "a crystal's r²SCAN+rVV10 relaxation in VASP, with steps from PET-MAD, 2 runs (12 to 24 atoms): 394 to 976 s each on 16 vCPUs (AMD EPYC, Intel Xeon).", "a search of the dopants' sites with the learned potential PET-MAD, 12 runs (71 atoms): 278 to 575 s each on 32 vCPUs (AMD EPYC, Intel Xeon).", "a search of the dopants' sites with the learned potential PET-MAD, 5 runs (71 atoms): 35 to 90 s each on 8 vCPUs (AMD EPYC, Intel Xeon).", "a film's single points in VASP, in r²SCAN+rVV10, r²SCAN, PBEsol and the LDA, with Bader's charges by critic2, 4 runs (71 to 72 atoms): 1,548 to 3,639 s each on 16 vCPUs (AMD EPYC, Intel Xeon).", "a film's one-shot HSE06 single point in VASP, after one in r²SCAN+rVV10, 4 runs (71 to 72 atoms): 1,944 to 3,319 s each on 16 vCPUs (AMD EPYC).", "a crystal's single points in VASP, in r²SCAN+rVV10, r²SCAN, PBEsol and the LDA, with Bader's charges by critic2, 2 runs (6 to 12 atoms): 165 to 170 s each on 8 vCPUs (AMD EPYC).", "a crystal's one-shot HSE06 single point in VASP, after one in r²SCAN+rVV10, 2 runs (6 to 12 atoms): 175 to 351 s each on 8 vCPUs (AMD EPYC).", "a crystal's r²SCAN+rVV10 relaxation in VASP, with steps from PET-MAD (40 atoms): 1,171 s on 32 vCPUs (AMD EPYC).", "a crystal's single points in VASP, in r²SCAN+rVV10, r²SCAN, PBEsol and the LDA, with Bader's charges by critic2 (40 atoms): 1,337 s on 32 vCPUs (AMD EPYC).", "a crystal's one-shot HSE06 single point in VASP, after one in r²SCAN+rVV10 (40 atoms): 751 s on 16 vCPUs (AMD EPYC)."]}